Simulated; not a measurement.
{"formula": "NaTl2VCl6", "space_group": "C2/m", "property": "orbital make-up of the electronic states", "method": {"name": "r²SCAN+U+rVV10 (U = 1 eV on V), with Löwdin's projections of the states", "program": "our DFT code", "known_error": "In our tests on eleven compounds of Cr to Ni, VASP's U, which acts on other orbitals than our DFT code's, gave the d states 1 to 9 points more of the valence edge, in one made the lowest empty state another band's, and moved the d states' centre up by up to 0.4 eV and the anion's p down by up to 0.6 in the five where those were compared, while another choice of orbitals often changes a share by 10 to 60% of itself."}, "notes": ["Our DFT code projects the states on free atoms' orbitals, made orthogonal by Löwdin's method, and our own script averages over energy, so counts and shares are approximate.", "A shell's centre is the mean energy of the middle 80% of its filled states, over all its element's atoms, and its marks are the means around their 10% and 90% points. Its count includes its share of the bonds, so a formally empty shell has one too.", "Energies are from the valence-band top, and states are counted down to −17 eV. A shell may have gaps between its marks, so its centre is a mean and needn't be a level. Weight in a distant band can pull a mark far out, and the centre too.", "The U lowers the filled states of the shell that it acts on and raises the empty ones, so these figures depend on its size.", "The shares of the highest filled and the lowest empty state are means over any states that are degenerate with them. Those within 0.3 eV can differ, since a flatter band nearby can outweigh that state.", "The rest of the states lies in shells that aren't named, such as most elements' outer s, or in no orbital, as between the atoms. Most metals' empty p shells aren't projected on, so their neighbours' counts and shares take in part of that weight.", "These states are calculated without spin–orbit coupling, which would split Tl 6p.", "The remaining notes are on the crystal's structure and ground state.", "In our tests on five chlorides and bromides, the gap in r²SCAN with a U was up to 1.5 eV too narrow.", "r²SCAN+U+rVV10 can choose the wrong magnetic order, or give one to a crystal that really has none.", "With a U, an order of the d orbitals can distort a crystal far more than it really does."], "caution": "The crystal's structure or ground state is in some doubt; see the notes after the results.", "structure": {"cell": {"a": 11.993, "b": 6.884, "c": 6.526, "beta": 90.65}, "sites": [["Na", "2a", 0, 0, 0], ["Tl", "4i", 0.3326, 0, 0.6712], ["V", "2c", 0, 0, 0.5], ["Cl", "4i", 0.1633, 0, 0.2893], ["Cl", "8j", 0.0813, 0.2453, 0.7127]], "relaxed_in": "r²SCAN+U+rVV10 (U = 1 eV on V)", "starting_structure": "a calculated one, made by putting other elements into a structure from the Materials Project or the Crystallography Open Database and relaxing it with the learned potential PET-OMat"}, "values": {"filled_shells": {"Tl 6s": {"electrons_per_atom": 2.0, "centre_eV": -3.43, "lower_mark_eV": -4.8, "upper_mark_eV": -1.1}, "Tl 6p": {"electrons_per_atom": 0.7, "centre_eV": null, "lower_mark_eV": null, "upper_mark_eV": -1.4}, "V 3d": {"electrons_per_atom": 3.4, "centre_eV": -1.84, "lower_mark_eV": -5.0, "upper_mark_eV": -0.1}, "Cl 3p": {"electrons_per_atom": 5.5, "centre_eV": -2.31, "lower_mark_eV": -3.9, "upper_mark_eV": -1.2}}, "shares_within_0.3_eV_of_the_valence_band_top_percent": {"V 3d": 67, "Cl 3p": 28, "Tl 6p": 2, "Tl 6s": 2, "the rest": 1}, "shares_within_0.3_eV_of_the_conduction_band_bottom_percent": {"V 3d": 86, "Cl 3p": 12, "Tl 6p": 2, "the rest": 1}, "shares_of_the_highest_filled_state_percent": {"V 3d": 59, "Cl 3p": 35, "Tl 6s": 5, "Tl 6p": 1, "the rest": 1}, "shares_of_the_lowest_empty_state_percent": {"V 3d": 86, "Cl 3p": 10, "Tl 6p": 3, "the rest": 1}}, "ground_state": {"method": "r²SCAN+U+rVV10", "program": "our DFT code", "energy_above_hull_meV_per_atom": 19, "magnetic_order": "antiferromagnetic"}, "notes_on_the_results": {"notes": ["Part of Tl 6p lies far down, among the s bands, which pull its lower mark down to −14.8 eV, and can pull its centre too, which comes out at −5.14 eV, so neither is given as a value.", "The remaining notes are on the crystal's structure and ground state.", "The crystal's relaxation began in space group P-3m1 with 10 atoms in the primitive cell, and didn't keep that symmetry.", "The crystal lies 19 meV per atom above another structure of this formula, one from Alexandria in space group R-3.", "The electrons with a U may settle in several states, and this is the lowest that a search found in this cell."]}, "run_times": {"this_property": ["Our DFT code, r²SCAN+U+rVV10 single point with density of states (20 atoms, 4×4×4 k-mesh, 9×9×9 k-mesh for the density of states, spin-polarised): 3.5 min on 16 vCPUs (AMD EPYC)."]}}